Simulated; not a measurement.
{"formula": "GeSi7", "space_group": "P-43m", "property": "band gap", "method": {"name": "HSE06, without phonons or spin–orbit coupling, but for the values that name the coupling", "program": "dft"}, "structure": {"cell": {"a": 5.469}, "sites": [["Ge", "1a", 0, 0, 0], ["Si", "3c", 0, 0.5, 0.5], ["Si", "4e", 0.2524, 0.2524, 0.2524]], "relaxed_in": "r²SCAN", "starting_structure": "a calculated one from the Materials Project"}, "values": {"band_gap_eV": 0.97, "gap_type": "direct", "valence_top_at": "Γ", "conduction_bottom_at": "Γ", "least_direct_gap_eV": 0.97, "band_gap_with_spin_orbit_eV": 0.95}, "ground_state": {"method": "r²SCAN", "program": "dft", "energy_above_hull_meV_per_atom": 4, "band_gap_eV": 0.59, "magnetic_order": "none"}, "notes_on_the_results": {"notes": ["The gap with spin–orbit coupling is HSE06's, less the 0.02 eV that the coupling takes from the gap in r²SCAN on this structure."], "on_the_method": {"known_error": "In our tests on 27 semiconductors to which it gave under 1 eV, HSE06 missed the measured gap by 0.2 eV on average."}}, "run_times": {"this_property": ["HSE06 single point with band energies (8 atoms, 5×5×5 k-mesh, bands at 1 k-point): 26 s on 16 vCPUs (AMD EPYC).", "r²SCAN+SOC single point with band energies (8 atoms, 5×5×5 k-mesh, with a search for the band edges): 31 s on 16 vCPUs (AMD EPYC).", "Together these used 15 vCPU-minutes.", "Of these, the runs added for a study of the band edges with spin–orbit coupling used 8.3 vCPU-minutes."]}}